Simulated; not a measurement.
{"formula": "ZrRhPdIn", "space_group": "F-43m", "property": "relaxed structure and formation energy", "method": {"name": "r²SCAN", "program": "dft", "known_error": "On alloys and other crystals with few anions or none in our tests, it missed measured formation enthalpies by 0.05 eV per atom and volumes by 1.5% on average. Its competing phases and elements may have used any of our builds. Put on one zero, their energies agreed within 0.13 meV per atom in nine of ten, but about one magnetic run in fifty ended in another state."}, "notes": ["A learned potential took the relaxation's first steps, and DFT finished it. No distortion of lower symmetry was looked for, except any that an order of spins or orbitals brings, so the crystal may be unstable against one.", "The hull is built from a list of measured and predicted phases of these elements, in the same method. Most of those were relaxed by a learned potential and then loosely by DFT, which in a few left the potential's cell as it was.", "In our tests the cohesive energies of 22 transition metals missed by 0.4 eV per atom on average, and a compound carries its elements' errors in proportion.", "The states at the Fermi level are averaged over about 0.1 eV.", "Our list of phases has no other structure of this formula, so none was compared."], "structure": {"cell": {"a": 6.529}, "sites": [["Zr", "4a", 0, 0, 0], ["Rh", "4c", 0.25, 0.25, 0.25], ["Pd", "4d", 0.75, 0.75, 0.75], ["In", "4b", 0.5, 0.5, 0.5]], "relaxed_in": "r²SCAN", "before_relaxation": {"source": "a calculated one from the Alexandria database", "space_group": "F-43m", "cell": {"a": 6.579}, "sites": [["Zr", "4a", 0, 0, 0], ["Rh", "4c", 0.25, 0.25, 0.25], ["Pd", "4d", 0.75, 0.75, 0.75], ["In", "4b", 0.5, 0.5, 0.5]]}}, "values": {"formation_energy_eV_per_atom": -0.761, "energy_above_hull_meV_per_atom": 40, "cohesive_energy_eV_per_atom": 5.17, "band_gap_eV": 0.0, "states_at_fermi_level_per_eV_per_atom": 0.65, "unenhanced_sommerfeld_coefficient_mJ_per_K2_per_mol_of_atoms": 1.54, "density_g_per_cm3": 9.91, "volume_Å3_per_atom": 17.4, "magnetic_order": "none", "dimensions_of_bonding": 3, "is_polar": false, "nearest_neighbours_Å": {"Rh–In": 2.83, "Zr–Pd": 2.83}, "neighbours": {"Zr": "4 Pd at 2.83 Å, 4 Rh at 2.83 Å and 6 In at 3.26 Å", "Rh": "4 In at 2.83 Å, 4 Zr at 2.83 Å and 6 Pd at 3.26 Å", "Pd": "4 Zr at 2.83 Å, 4 In at 2.83 Å and 6 Rh at 3.26 Å", "In": "4 Rh at 2.83 Å, 4 Pd at 2.83 Å and 6 Zr at 3.26 Å"}, "lowest_mixture_of_other_formulas": [{"formula": "Pd2ZrIn", "space_group": "Fm-3m", "share_of_atoms": 0.5, "formation_energy_eV_per_atom": -0.752, "structure_is_from": "the Materials Project"}, {"formula": "Rh2ZrIn", "space_group": "I4/mmm", "share_of_atoms": 0.5, "formation_energy_eV_per_atom": -0.85, "structure_is_from": "OQMD"}], "energy_above_that_mixture_meV_per_atom": 40}, "notes_on_the_results": {"notes": ["The formation energy is relative to ω-Zr (lower in r²SCAN than its usual form), fcc Rh, fcc Pd (ferromagnetic in r²SCAN, unlike the real metal; the moments lower that metal by about 10 meV per Pd atom) and tetragonal In.", "No lower state came from starting with parallel or opposed spins."]}, "run_times": {"relaxation_and_ground_state": ["The learned potential PET-MAD, first guess at the structure, which DFT may not use (4 atoms): 9 s on 4 vCPUs (AMD EPYC).", "r²SCAN single point, 12 runs: from 6 s (4 atoms, 8×8×8 k-mesh, light settings) to 19 s (8 atoms, 256 k-points, spin-polarised, light settings) on 4 vCPUs (AMD EPYC), summing to 2.2 min.", "r²SCAN relaxation, 2 runs (4 atoms, 4 steps): 8 s (8×8×8 k-mesh) and 23 s (15×15×15 k-mesh) on 4 vCPUs (AMD EPYC).", "r²SCAN single point with band energies (4 atoms, 9×9×9 k-mesh, bands at 108 k-points): 10 s on 4 vCPUs (AMD EPYC).", "Together these used 12 vCPU-minutes."]}}